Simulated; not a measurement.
{"formula": "AlP", "space_group": "F-43m", "property": "point defect", "of": {"defect": "Si on Al's site"}, "method": {"name": "HSE06 supercell at one k-point, with the atoms relaxed from where r²SCAN left them after a search in PBEsol, and corrected for its size", "program": "VASP 6.6.1, with our DFT code for the band gap and the permittivities, and pydefect 0.10.1 for the correction", "known_error": "Twenty donors' levels were 0.13 eV from measured ones on average, but the eight deeper than 0.1 eV were 0.3 off and the worst 1.2; those tests had no relaxation in the hybrid."}, "notes": ["Charges from +1 to −1 were calculated, in a supercell of 54 atoms whose images lie 11.6 Å apart. There, at one mean-value k-point, away from Γ, VASP relaxed seven defect structures with PBEsol, and then, with r²SCAN, the best at each charge that the defect held. A relaxation stops, often at its first step in the second functional, once it is predicted to gain under 4 meV more in the first or 8 meV in the second, and that gain is counted. One that runs out of steps may have up to 50 meV left. The size correction (after Kumagai and Oba) uses a static permittivity of 9.5.", "A DX centre isn't ruled out, since the search has missed that deep state of charge −1 in other such donors. Only the nearest neighbours are listed, so longer bonds may be left out.", "A shallow level's depth isn't the hybrid's own, since the model takes its mass and permittivity from the study in r²SCAN.", "The remaining notes are on the crystal's structure and ground state.", "The gap in r²SCAN is typically 20 to 30% too narrow, by our tests."], "caution": "Some of these results are doubtful; see the notes after them.", "structure": {"cell": {"a": 5.479}, "sites": [["Al", "4a", 0, 0, 0], ["P", "4c", 0.25, 0.25, 0.25]], "relaxed_in": "r²SCAN", "starting_structure": "a measured one from the Crystallography Open Database"}, "values": {"host_band_gap_eV": 2.29, "stable_charges": [1, 0], "further_charges_may_be_stable": true, "transition_levels": [{"charges": "+1/0", "above_valence_band_eV": 2.24, "below_conduction_band_eV": 0.05, "kind": "shallow donor"}]}, "ground_state": {"method": "r²SCAN", "program": "our DFT code", "energy_above_hull_meV_per_atom": 0, "magnetic_order": "none"}, "notes_on_the_results": {"notes": ["VASP then relaxed the perfect cell and four of the defect's structures in HSE06, on the same lattice. The perfect cell's atoms hardly moved. The valence-band top is the perfect cell's highest level, moved by r²SCAN's step from its k-point to the true top, and the gap of 2.3 eV is HSE06's by our DFT code.", "With r²SCAN, VASP also ran the states that are stable or nearly so in a larger supercell, of 128 atoms whose images lie 15.5 Å apart, but at a charge of 0, a carrier that was held in the first cell didn't stay localised there. So they all keep the first cell's energies, of which that state's is less sure than usual.", "As the Fermi level rises through the gap, the defect's charge goes from +1 to 0. (+1/0) is shallow: no deeper state of its electron was found, and a hydrogen-like model with a calculated band mass of 0.33 free-electron masses binds it by roughly 0.05 eV. No negative state was found to be stable in the gap (but no starting structure put a second electron into the first one's distortion).", "Counting from the valence-band top, the study from r²SCAN's energies, in the same gap, has (+1/0) at 2.21 eV. That study's energy at a charge of 0 isn't plain r²SCAN's, whose self-interaction tends to spread a carrier. The trapped electron's energy is taken from its orbital, as calculated in the same structure without that carrier. Not all of that study's levels are settled.", "At a charge of +1, it has 4 P at 2.30 Å, where Al had 4 P at 2.37 Å.", "The defect's own relaxation in HSE06 gained 0.00 eV at +1 and 0.00 eV at 0.", "These further numbers aren't settled. A state at a charge of −1 isn't counted, since a carrier is held only weakly or loosely, and a distortion that wasn't calculated might trap it. If it is counted, then by HSE06's own states, at +1, 0 and −1, the uncounted state at a charge of −1 misses being stable by 0.73 eV. The energy of so spread an electron depends on the cell. At its one k-point, the perfect crystal's lowest empty level lies 0.66 eV above the conduction-band bottom, and the electron gains up to 0.12 eV by exchange with itself."]}, "run_times": {"this_property": ["Our DFT code, r²SCAN single point (2 atoms, 6×6×6 k-mesh): 3 s on 4 vCPUs (Intel Xeon).", "Our DFT code, HSE06 single point with band energies (2 atoms, 6×6×6 k-mesh, bands at 2 k-points): 7 s on 16 vCPUs (Intel Xeon).", "Our DFT code, r²SCAN single point with band energies (2 atoms, 432 k-points, bands at 4 k-points): 3 s on 4 vCPUs (Intel Xeon).", "Our DFT code, r²SCAN DFPT Γ-point phonons, permittivity and Born charges with their ground state (2 atoms, 6×6×6 k-mesh, 6×6×6 k-mesh for the density and further k-points of its own for the field's response): 7 s on 4 vCPUs (Intel Xeon).", "pydefect, finite-size charge corrections, 15 runs: 2 s each on 4 vCPUs, summing to 30 s.", "Its runs, timed or not, include those on the perfect crystal, and the semilocal search for the defect's structures."]}}